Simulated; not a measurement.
{"formula": "RhPt6Ag", "space_group": "P4/mmm", "property": "magnetic moments under pressure", "method": {"name": "r²SCAN, from cells of slightly less and more volume with the shape and atoms relaxed, at 0 K", "program": "dft", "known_error": "In our tests of r²SCAN on three strongly magnetic metals, the net moment's fall with pressure was within 12% of the measured one in two of them, but three times too small in YFe₂, and in 29 crystals whose d ln m/d ln V was 1 or more, another meta-GGA found no magnetic order in half, and typically differed by a factor of two in the rest."}, "notes": ["The values leave out spin–orbit coupling.", "The remaining notes are on the crystal's structure and ground state.", "The magnetic orders were compared without spin–orbit coupling, which is strong on Rh, and can change which is lowest.", "r²SCAN can give a metal moments that are too large, or that the real one lacks, and can choose the wrong order."], "values": {"log_moment_slope_with_log_volume": 2.36, "hydrostatic_bulk_modulus_GPa": 238}, "structure": {"cell": {"a": 3.947, "c": 7.872}, "sites": [["Rh", "1a", 0, 0, 0], ["Pt", "1c", 0.5, 0.5, 0], ["Pt", "1d", 0.5, 0.5, 0.5], ["Pt", "4i", 0, 0.5, 0.2446], ["Ag", "1b", 0, 0, 0.5]], "relaxed_in": "r²SCAN", "starting_structure": "a calculated one from the Alexandria database"}, "ground_state": {"method": "r²SCAN", "program": "dft", "energy_above_hull_meV_per_atom": 24, "magnetic_order": "ferromagnetic"}, "notes_on_the_results": {"notes": ["With 2% less and more volume (steps of 0.02 in ln V), and the shape and atoms relaxed, in the same magnetic order, the pressure changes by +5.02 and −4.49 GPa, which is a bulk modulus of 238 GPa. Each 1% of volume changes a by 0.34% and c by 0.31%.", "The integral of the spin density's size, which is 0.42 μB per atom, changes by −4.76% when squeezed and by +4.70% when stretched, so d ln m/d ln V is 2.36. The net moment changes by −0.139 and +0.137 μB per formula unit."]}, "run_times": {"this_property": ["r²SCAN relaxation in a fixed cell, 5 runs (8 atoms, 810 k-points, spin-polarised): from 14 s (1 step) to 52 s (3 steps) on 16 vCPUs, summing to 2.1 min."]}}